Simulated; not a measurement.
{"formula": "Ho3GaS6", "space_group": "Cmc2_1", "property": "refractive index and optical absorption", "method": {"name": "r²SCAN by independent particles, moved to HSE06's gap, without excitons, local fields, phonons or spin–orbit coupling", "program": "our DFT code"}, "notes": ["The 4f electrons of Ho are held in the core, so every transition from or to them is missing, and the real crystal can absorb light below these onsets.", "The onsets share the error of HSE06's gap. In our tests on six semiconductors with 4f electrons in the core, HSE06's gap was narrower than the measured one, mostly an edge of absorption, by 0.35 eV on average and by up to 0.6.", "Coordinates of k are in the reciprocal axes of the conventional cell.", "The remaining notes are on the crystal's structure and ground state.", "Ho is calculated as trivalent, with its 4f electrons held in the core, so their moment and levels are left out. Its PAW file is pslibrary's, regenerated with an added f projector that was set by agreement with VASP.", "The gap in r²SCAN is usually too narrow, but the 4f levels that are left out, above all Pr's and Tb's, can really lie inside a wide gap, and make the real one narrower still."], "values": {"refractive_index_at_long_wavelengths": 2.43, "electronic_permittivity": 5.9, "refractive_index_at_589_nm": 2.55, "refractive_index_at_589_nm_by_polarisation": {"along a": 2.57, "along b": 2.51, "along c": 2.57}, "birefringence_at_long_wavelengths": 0.051, "birefringence_at_589_nm": 0.059, "abbe_number": 15, "onset_of_direct_absorption_at_1_per_μm_eV": 3.31, "onset_above_band_gap_eV": 0.25, "onset_of_direct_absorption_at_10_per_μm_eV": 3.91, "direct_absorption_at_589_nm_per_μm": 0, "efficiency_of_an_ideal_solar_cell_0.5_μm_thick_by_direct_absorption_percent": 2.2}, "structure": {"cell": {"a": 10.622, "b": 13.193, "c": 6.415}, "sites": [["Ho", "4a", 0, 0.0978, 0], ["Ho", "8b", 0.1848, 0.4006, 0.0896], ["Ga", "4a", 0, 0.299, 0.626], ["S", "4a", 0, 0.2826, 0.275], ["S", "4a", 0, 0.4595, 0.7714], ["S", "8b", 0.1627, 0.0307, 0.2936], ["S", "8b", 0.1656, 0.2325, 0.8054]], "relaxed_in": "r²SCAN", "starting_structure": "a calculated one from the Materials Project"}, "ground_state": {"method": "r²SCAN", "program": "our DFT code", "energy_above_hull_meV_per_atom": 0, "magnetic_order_without_4f_moments": "none"}, "notes_on_the_results": {"notes": ["Every transition is moved up by 0.57 eV, which makes the least direct gap 3.08 eV, as in HSE06. The band gap in HSE06 is 3.06 eV, and without phonons nothing is absorbed between the two.", "The transition across r²SCAN's least direct gap, at the zone-boundary point k = (0, 1, 0), is forbidden or nearly so: its Kane energy 2|p|²/m is under 0.01 eV. The first transition at that point whose mean Kane energy is 1 eV or more lies 0.58 eV higher.", "Some polarisation reaches 1 per μm at 3.24 eV, and at 3.38 eV all of them do, a spread of 0.14 eV. By axis, it is first reached at 3.24 eV along a, 3.38 eV along b and 3.35 eV along c.", "Up to 10 eV, the mean ε₂, smoothed, has a peak of 10 at 6.9 eV.", "Sunlight (AM1.5G) offers 1.5 mA/cm² above the band gap of 3.06 eV, of which a film 500 nm thick on a mirror, with no reflection at its front, absorbs 0.9. With only the radiative loss of a perfect absorber with that gap, a film's efficiency would be 2.2%."], "on_the_method": {"known_error": "We have no test with 4f electrons held in the core, and in our tests on 54 other crystals with direct gaps over 1.2 eV, it missed the refractive index measured below the gap by 3% on average."}}, "run_times": {"this_property": ["Our DFT code, HSE06 single point with band energies (20 atoms, 36 k-points, bands at 6 k-points): 7.0 min on 16 vCPUs (AMD EPYC).", "Our DFT code, r²SCAN single point with independent-particle optics, 2 runs (20 atoms, 48 k-points): 52 s (1 k-point for the optics, 69 empty bands) and 16 min (114 empty bands) on 4 vCPUs (AMD EPYC).", "Together these used 3.0 vCPU-hours."]}}